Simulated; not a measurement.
{"fragment": "Al(C2H5)2I", "formula": "AlC4H10I", "face": "Al₃Ti(110)", "about": "Part of a network of reactions for the thermal atomic layer deposition of Al3Ti on itself. The slab was cut from the crystal at rev-vdW-DF2's lattice (a = 3.833, c = 8.610 Å), and is 8.1 Å thick, with its lowest 57% of atoms held and Al outermost. In rev-vdW-DF2 it had the lowest surface energy of 23 endings of 9 low-index faces that aren't polar, each in its smallest cell, at chemical potentials midway between those of the film's equilibria with its two neighbouring solids. In rev-vdW-DF2's tests of this slab with Cl, CO and an adatom, a finer k-mesh than the energies' moved an energy of adsorption by up to 0.03 eV (1.9%), a wider cell (where the site was the same) by 0.007 eV (0.5%), and more held layers by 0.07 eV (4.5%), where the percentages are of those energies' mean size.", "method": "Plane-wave PAW DFT. rev-vdW-DF2 made the structures and vibrations, from starts that learned potentials proposed, and r²SCAN+rVV10, optB88-vdW and RPBE are single points on those structures. optB88-vdW is close kin to rev-vdW-DF2, so their agreement shows little, and RPBE has no dispersion, so it binds large fragments too weakly. A star marks what is adsorbed. Each fragment is alone in its cell on a clean face, where a film that grows is crowded and rough. Energies are electronic, with no zero-point energy unless they say so. The slab is Al66Ti18, with its lowest 48 atoms held, in a cell of 1.40 nm² by 27.5 Å, with a dipole correction. Its k-mesh is 2×2 shifted for structures and 3×3 shifted for energies, which are extrapolated from a Gaussian smearing of 0.2 eV. Each energy had a search for lower electronic states. rev-vdW-DF2's also tested for a magnet, and the other methods have spin only where it found one. Free molecules and solids were relaxed in rev-vdW-DF2 too, in cells and meshes of their own, and each method has one cutoff for them and the slab. Atoms count as bonded within 1.22 times the sum of their covalent radii plus 0.1 Å, and hollows of different stacking aren't told apart. Wavenumbers are with the slab held still, so by the reduced mass the stretch of a bond to one of its atoms is too low, by up to about half where that atom is much the lighter.", "search": "The learned potential PET-MAD relaxed 112 starts, which were made by docking it at random sites. It then tried 96 changes to the lowest. Another learned potential relaxed 144 more starts. DFT relaxed 6 of the proposed structures. Its state came from none of those searches' starts, but from a second search or a saddle's descent.", "known_errors": ["Against 9 binding energies of H, O and small molecules on Ru, Rh and Ir, derived from measurements, the mean absolute error was 0.33 eV (29% of the mean size) in rev-vdW-DF2, 0.49 (43%) in r²SCAN+rVV10, 0.33 (29%) in optB88-vdW and 0.29 (25%) in RPBE. In rev-vdW-DF2, all of them were too strong. RPBE's error is mostly that of NH₃ and two alkanes, which it binds too weakly or not at all. In rev-vdW-DF2, 7 differences between them of over 0.2 eV (0.61 on average) were 25% off, and 100% had the right sign. So rev-vdW-DF2 missed our pass mark (0.2 eV and 25%, with differences under 50% off and 85% right in sign). Trends between faces are barely tested. No measured case had a halogen, a precursor or a large ligand, or was on Mo or a compound.", "In all 26 whole reactions that were checked against tabulated enthalpies (of metal halides, carbonyls and RuO₄), all four methods put the way from the gaseous precursor to the film too far uphill, by a mean 1.6 to 1.9 eV a molecule (47% to 57% of the mean size). Their spread doesn't show this error, and how it's shared among the steps is unknown.", "A random 75 early fragments were searched again, about three times as hard and from another seed. In rev-vdW-DF2 that found a state over 0.1 eV lower (3% of a mean formation energy) in 6 of them, by at most 0.8 eV. The larger ones among them had had about 50 to 65 starts on PET-MAD, where later ones have 112."], "first_starts_that_became_something_else_on_PET-MAD": {"Al(C2H5)I* + C2H5*": 19, "Al(C2H5)2* + I*": 18, "Al(C2H5)* + C2H5* + I*": 5}, "adsorption_energy_eV": {"reaction": "Al(C2H5)2I(g) → Al(C2H5)2I*", "rev-vdW-DF2": -1.39, "r²SCAN+rVV10": -1.44, "optB88-vdW": -1.4, "RPBE": -0.3, "range": "1.14 eV, 101% of their mean size (0.05 eV without RPBE)", "signs": "agree"}, "formation_energy_eV": {"reaction": "Al(solid) + 4 CH4(g) + HI(g) → Al(C2H5)2I* + 3.5 H2(g)", "rev-vdW-DF2": 0.44, "r²SCAN+rVV10": 0.66, "optB88-vdW": 0.22, "RPBE": 1.93, "range": "1.71 eV, 210% of their mean size (0.44 eV without RPBE)", "signs": "agree"}, "desorption": {"about": "Whole, by detailed balance with an ideal gas, assuming that every collision sticks with no barrier, on 15 sites a nm². It may react sooner. The adsorbate's atoms vibrate harmonically on a rigid slab, with imaginary modes and those under 50 cm⁻¹ raised to that, which understates the entropy of what is loosely bound.", "°C": [200, 300, 400], "rev-vdW-DF2_zero_point_change_on_adsorbing_eV": -0.01, "free_energy_of_adsorption_at_10_Pa_eV": {"rev-vdW-DF2": [-0.02, 0.26, 0.53], "r²SCAN+rVV10": [-0.07, 0.21, 0.49], "optB88-vdW": [-0.03, 0.25, 0.52]}, "log10_rate_constant_per_s": {"rev-vdW-DF2": [3.5, 6.0, 7.7], "r²SCAN+rVV10": [3.0, 5.6, 7.3], "optB88-vdW": [3.4, 5.9, 7.6], "range": [0.5, 0.4, 0.4]}, "unbound_at_this_structure_or_too_weakly_bound_for_a_rate_in": ["RPBE"]}, "in_rev-vdW-DF2": {"bonded": "Al to 4 Al and 1 Ti; I to 1 Al", "bonds_to_the_slab_Å": {"Al1–Ti(s)": [3.0], "Al1–Al(s)": [3.08, 3.09, 3.09, 3.11], "I16–Al(s)": [2.72]}, "own_bonds_Å": {"Al1–C2": 2.02, "C2–C5": 1.54, "Al1–C9": 2.02, "C9–C12": 1.53, "Al1–I16": 2.99}, "bader_charge_e": -0.61, "bader_charges_e": {"Al1": 1.56, "C2": -0.64, "C5": 0.03, "C9": -0.65, "C12": 0.04, "I16": -0.69}, "work_function_eV": {"clean": 4.3, "with_it": 4.54}, "d_band_centre_of_the_bonded_atoms_when_clean_eV": 1.23, "largest_move_of_a_slab_atom_Å": 0.13, "wavenumbers_cm-1": "12 32 42 72 80 88 92 99 120 121 137 156 213 232 254 307 484 534 587 610 890 898 923 931 972 983 1152 1155 1215 1219 1353 1358 1359 1380 1437 1443 1449 1451 2792 2858 2910 2917 2920 2925 2973 2976 2995 2997", "structure_Å": "Al1 0.00 0.00 1.75; C2 -1.53 0.89 2.73; H3 -2.49 0.43 2.42; H4 -1.61 1.96 2.43; C5 -1.39 0.85 4.26; H6 -0.46 1.34 4.59; H7 -1.36 -0.19 4.63; H8 -2.23 1.36 4.77; C9 1.75 0.18 2.74; H10 1.72 1.23 3.10; H11 2.59 0.15 2.02; C12 2.06 -0.75 3.92; H13 2.18 -1.79 3.58; H14 2.99 -0.46 4.43; H15 1.26 -0.74 4.67; I16 -0.86 -2.70 2.73; Ti(s) -0.05 -0.02 -1.24; Al(s) -1.44 -2.19 0.12; Al(s) 1.33 2.15 -0.04; Al(s) 1.33 -2.14 -0.02; Al(s) -1.41 2.13 -0.02"}, "doubts": ["Some of these results are doubtful; see the notes after them."], "notes_on_the_results": {"doubts": ["In DFT 5 of its 6 starts didn't stay whole, and the lowest of those became Al(C2H5)I* + C2H5*, so this minimum may be a high and short-lived one, whose energy is no guide to how strongly the face binds it."]}, "run_times": ["a search for a fragment's poses with the learned potential PET-MAD (100 atoms): 733 s on 16 vCPUs (AMD EPYC).", "relaxations with a learned potential, and not DFT (100 atoms): 50 s on one shared H100.", "rev-vdW-DF2 relaxation of a slab, 7 runs (84 to 100 atoms): 22 to 937 s each on 16 vCPUs (AMD EPYC, Intel Xeon).", "rev-vdW-DF2 single point on a slab, with a search for lower electronic states, 3 runs (84 to 100 atoms): 15 to 220 s each on 16 vCPUs (AMD EPYC).", "r²SCAN+rVV10 single point on a slab, with a search for lower electronic states, 2 runs (84 to 100 atoms): 85 to 176 s each on 16 vCPUs (AMD EPYC, Intel Xeon).", "optB88-vdW single point on a slab, with a search for lower electronic states, 2 runs (84 to 100 atoms): 29 to 38 s each on 16 vCPUs (AMD EPYC).", "RPBE single point on a slab, with a search for lower electronic states, 2 runs (84 to 100 atoms): 21 to 34 s each on 16 vCPUs (AMD EPYC).", "rev-vdW-DF2 force constants of an adsorbate by finite differences in the DFT code, 3 runs (100 atoms): 498 to 1,270 s each on 16 vCPUs (AMD EPYC, Intel Xeon)."]}